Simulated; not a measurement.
{"formula": "Sr2Pd4CuSi3", "space_group": "P-4m2", "property": "optical response and colour of a metal", "method": {"name": "r²SCAN", "program": "dft", "known_error": "In our tests on 21 metals, its reflectance near 633 nm missed the measured one by 4 percentage points in the median, but by 19 to 28 in copper, TiN and AuAl₂, and in an earlier test by 38 in VN."}, "notes": ["The spectrum is that of independent particles, without local fields or spin–orbit coupling. The free electrons' damping isn't calculated, but taken as 0.1 eV. The transitions between bands are smeared by 0.1 eV, and their lifetimes, which would smooth peaks and dips, are left out.", "A reflectance is a flat surface's at normal incidence, and the colour is that of its mirror reflection in daylight. They and ε are means over polarisations. The film is free-standing and has that mean ε, and the sunlight is AM1.5G. The sphere is far smaller than the wavelength, and a value for a range is a mean over photon energy.", "The lowest plasmon is taken as the first energy at which ε₁ rises through zero with an ε₂ under 2, or under 5 if that zero is sharp. The strongest peak of energy loss can lie far higher. Over 8 eV ε₁ often grazes zero, so the plasmon can be many eV wide, and another zero could have counted. Its energy hasn't been tested against measurement."], "values": {"unscreened_plasma_energy_of_free_electrons_eV": 4.82, "least_unscreened_plasma_energy_over_polarisations_eV": 3.53, "polarisation_of_plasmon_and_onset": "across c", "lowest_plasmon_eV": 13.45, "interband_onset_eV": null, "reflectance_percent": {"450 nm": 44, "550 nm": 57, "633 nm": 64, "650 nm": 65}, "permittivity_at_633_nm": {"ε1": -8.6, "ε2": 10}, "interband_ε2": {"0.5 eV": 75, "0.75 eV": 48, "1 eV": 28, "1.25 eV": 19, "1.5 eV": 14, "2 eV": 9.5, "3 eV": 7.2, "5 eV": 5.0}, "plasmonic_quality_−ε1/ε2_at_633_nm": 0.84, "colour_CIELAB": {"L*": 80, "a*": 2, "b*": 13, "C*": 13}, "sunlight_absorbed_by_an_opaque_piece_percent": 34, "daylight_through_a_10_nm_film_percent": 43, "width_of_hyperbolic_range_eV": 0.0, "absorption_of_a_small_sphere_in_water_um2_per_um3": {"400 to 700 nm": 31, "700 to 1350 nm": 5.6}, "mean_interband_ε2_from_800_to_2500_nm": 33}, "structure": {"cell": {"a": 4.316, "c": 9.926}, "sites": [["Sr", "2g", 0, 0.5, 0.2563], ["Pd", "1a", 0, 0, 0], ["Pd", "1b", 0.5, 0.5, 0], ["Pd", "2g", 0, 0.5, 0.631], ["Cu", "1c", 0.5, 0.5, 0.5], ["Si", "1d", 0, 0, 0.5], ["Si", "2g", 0, 0.5, 0.8783]], "relaxed_in": "r²SCAN", "starting_structure": "a calculated one from the Alexandria database"}, "ground_state": {"method": "r²SCAN", "program": "dft", "energy_above_hull_meV_per_atom": 46, "magnetic_order": "none"}, "notes_on_the_results": {"notes": ["The free electrons' plasma energy is 4.82 eV (5.3 across c and 3.5 along c). The plasmon is given for light polarised across c, where the crystal conducts best. That polarisation's ε₁ first rises through zero at 4.44 eV, but with an ε₂ of 4.5 that is too damped to count as a plasmon. With such a loss a zero counts only if its width is under a fifth of its energy, and this one's width is 4.07 eV. The lowest zero that is sharp, or has little loss, is the plasmon at 13.45 eV.", "For light polarised across c, the ε₂ of the transitions between bands is already over 1 at 0.3 eV, the lowest energy that is looked at, so no onset is given. A clear window, in which it stays under 1 just above the plasmon, is looked for only where the plasmon lies under 5 eV.", "At 633 nm, depending on the polarisation, it reflects 62% across c and 69% along c, a contrast of 7 points.", "Between 0.5 and 5 eV, a small sphere of it in water absorbs with its most prominent peak at 4.24 eV, where its cross-section for each volume is 65 μm² per μm³ and ε is −0.53 + 4.8i for the polarisation that absorbs most. The sphere's plasmon needs ε₁ near −3.5 and a small ε₂.", "From 3.77 eV to 4.44 eV, ε₁ is negative for one polarisation and positive for another, and that is the widest of several such stretches. But to count as hyperbolic it has to be larger in size than ε₂ in both, and no such range is 0.05 eV wide. Within that stretch it comes nearest at 3.86 eV, where ε is −0.89 + 5.7i across c and 0.77 + 4.6i along c."]}, "run_times": {"this_property": ["r²SCAN single point with independent-particle optics (10 atoms, 294 k-points, 147-point k-mesh for the optics, 151 bands, k·p interpolation between the k-points): 91 s on 4 vCPUs (AMD EPYC)."]}}